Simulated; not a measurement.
{"formula": "Gd2ZrO5", "space_group": "Cmcm", "property": "lattice thermal conductivity", "of": {"temperature_K": 300}, "method": {"name": "the phonons' Boltzmann equation with three-phonon, four-phonon and isotope scattering but none by spins, and wave-like tunnelling between branches, on forces from r²SCAN", "program": "The DFT code, phono3py 4.13 and FourPhonon 1.3, with our own scripts for the force constants", "known_error": "In our test of r²SCAN near 300 K on 44 crystals that are bonded in three dimensions, it lay typically 13% above single crystals' measured values and 50% above polycrystals', and one in ten was off by a factor of 2. None of those was a metal or a magnet, or held hydrogen."}, "notes": ["The crystal is taken as perfectly ordered, and any mixing of its elements on one kind of site, as in a solid solution, would usually lower the conductivity, and greatly if their masses differ widely.", "The conductivity is a mean over directions, for the perfect lattice as it is at 0 K, whether or not that survives to this temperature.", "The force constants were fitted to the forces in 86 randomly displaced supercells, with Born charges found by perturbation theory with PBEsol, on the crystal as relaxed in that.", "The forces are those of the antiferromagnetic state that was calculated, at 0 K. Heat that the spins carry is left out, and so is their scattering of phonons. That scattering would lower the lattice's part, above all where the spins are disordered. In our test at 300 K, MnF₂, MnO and MnTe, and NiO and Fe₂O₃ with a U, came out at 0.7 to 1.4 times their measured conductivities, but Cr₂O₃ at 3.4 times.", "The strongest bonds set the cubic forces' share, which says little of a loosely held atom.", "The carriers' medians are weighted by the heat that each mode carries, and that of the free path needn't be the product of the other two. These medians follow whichever modes still carry the heat, so more scattering can raise them.", "Branches are counted from the lowest at each wavevector.", "The phonons' mesh has 550 wavevectors, and a listed mode's share of the heat is that of all its equivalent wavevectors together. The modes nearest Γ also stand for the longer waves that the mesh misses, so their shares, and those of the lowest frequencies, depend on the mesh.", "Tunnelling between branches is in the conductivity, and is left out of the shares of the heat and of the medians.", "The grains' walls are taken to scatter every phonon. The values by axis within one grain have the bulk crystal's tunnelling.", "The heat capacity and the diffusivity too are the vibrations' alone.", "Wavevectors q are in the reciprocal axes of the conventional cell. After ≡ comes the shortest equivalent one.", "The remaining notes are on the crystal's structure and ground state.", "The gap in r²SCAN is typically 20 to 30% too narrow, by our tests.", "r²SCAN can choose the wrong magnetic order, or give one to a crystal that really has none."], "caution": "The crystal's structure or ground state is in some doubt; see the notes after the results.", "structure": {"cell": {"a": 4.135, "b": 11.406, "c": 10.972}, "sites": [["Gd", "8f", 0, 0.1397, 0.0674], ["Zr", "4c", 0, 0.8252, 0.25], ["O", "4c", 0, 0.2671, 0.25], ["O", "8f", 0, 0.049, 0.6193], ["O", "8f", 0, 0.2884, 0.5883]], "relaxed_in": "r²SCAN", "starting_structure": "a calculated one, made by putting other elements into a structure from the Materials Project or the Crystallography Open Database and relaxing it with the learned potential PET-OMat"}, "values": {"conductivity_W_per_m_K": 9.0, "conductivity_by_axis_W_per_m_K": {"a": 9.8, "b": 6.5, "c": 11}, "isotopically_pure_conductivity_W_per_m_K": 9.1, "conductivity_in_100_nm_grains_W_per_m_K": 5.4, "conductivity_by_axis_within_one_100_nm_grain_W_per_m_K": {"a": 6.5, "b": 3.8, "c": 6.0}, "frequency_below_which_heat_is_carried_in_100_nm_grains_cm-1": {"50%": 77, "90%": 237}, "percent_of_heat_by_the_lowest_three_branches_in_100_nm_grains": 54, "lattice_thermal_diffusivity_mm2_per_s": 4.4, "isochoric_heat_capacity_MJ_per_m3_K": 2.07, "heat_carriers": {"median_free_path_nm": 61, "median_speed_km_per_s": 2.9, "median_lifetime_ps": 18, "percent_of_heat_capacity_that_carries_half_the_heat": 1.1}, "frequency_below_which_heat_is_carried_cm-1": {"50%": 55, "90%": 171}, "percent_of_heat_by_frequency_cm-1": {"0 to 50": 44, "50 to 100": 35, "100 to 150": 8, "150 to 200": 6, "200 to 250": 2, "250 to 300": 1, "over 300": 5}, "percent_of_heat_by_branch": {"1": 27, "2": 27, "3": 16, "4": 5, "5": 5, "6": 1, "7 to 48": 19}, "modes_that_carry_the_most_heat": [{"branch": 2, "at": "q = (0, 0, 1/5)", "equivalent_wavevectors": 2, "frequency_cm-1": 19, "speed_km_per_s": 3.0, "lifetime_ps": 330, "percent_of_heat": 3.6}, {"branch": 2, "at": "q = (0, 1/5, 1/5)", "equivalent_wavevectors": 4, "frequency_cm-1": 29, "speed_km_per_s": 3.4, "lifetime_ps": 150, "percent_of_heat": 3.4}, {"branch": 1, "at": "q = (0, 1/5, 1/5)", "equivalent_wavevectors": 4, "frequency_cm-1": 20, "speed_km_per_s": 2.9, "lifetime_ps": 170, "percent_of_heat": 2.9}, {"branch": 2, "at": "q = (1/11, 0, 0)", "equivalent_wavevectors": 2, "frequency_cm-1": 22, "speed_km_per_s": 2.9, "lifetime_ps": 180, "percent_of_heat": 2.4}, {"branch": 2, "at": "q = (1/11, 1/5, 1/5)", "equivalent_wavevectors": 8, "frequency_cm-1": 34, "speed_km_per_s": 3.0, "lifetime_ps": 52, "percent_of_heat": 1.9}, {"branch": 3, "at": "q = (0, 1/5, 0)", "equivalent_wavevectors": 2, "frequency_cm-1": 37, "speed_km_per_s": 6.3, "lifetime_ps": 39, "percent_of_heat": 1.7}, {"branch": 3, "at": "q = (1/11, 1/5, 1/5)", "equivalent_wavevectors": 8, "frequency_cm-1": 62, "speed_km_per_s": 5.2, "lifetime_ps": 14, "percent_of_heat": 1.5}, {"branch": 3, "at": "q = (1/11, 0, 1/5)", "equivalent_wavevectors": 4, "frequency_cm-1": 55, "speed_km_per_s": 5.5, "lifetime_ps": 21, "percent_of_heat": 1.4}], "heat_capacity_weighted_anharmonic_linewidth_percent_of_frequency": 2.1, "cubic_forces_at_classical_thermal_displacements_percent_of_harmonic": 14, "four_phonon_percent_of_heat_carrying_phonons_scattering": 6, "tunnelling_percent_of_conductivity": 4}, "ground_state": {"method": "r²SCAN", "program": "dft", "energy_above_hull_meV_per_atom": 54, "magnetic_order": "antiferromagnetic"}, "notes_on_the_results": {"notes": ["The conductivity would be 7% higher without four-phonon scattering, and 1% lower in the relaxation-time approximation.", "Our own correction for the longest sound waves, which phono3py's mesh samples poorly, gives 12% of the conductivity.", "Tunnelling isn't calculated again for the mean values without four-phonon scattering, with one isotope of each element and in grains, but is held at 0.35 W/(m K).", "By the fitted force constants, the lowest optical mode at Γ is 82 cm⁻¹, moving the atoms mostly along a, with 51% of its kinetic energy on Zr, 34% on Gd and 15% on O; and the lowest mode of the waves that double the cell, at the zone-boundary point q = (1, 0, 0) ≡ (0, 1, 0), is 26 cm⁻¹, moving the atoms mostly along a, with 66% of its kinetic energy on Gd, 19% on Zr and 14% on O. Under 40 cm⁻¹ the fit can be off by tens of cm⁻¹, and can hide a weak instability.", "A separate calculation of its harmonic spectrum, by frozen waves, found no imaginary mode at its own wavevectors.", "The remaining notes are on the crystal's structure and ground state.", "Learned potentials relaxed some other structures of this formula and put them higher, and DFT didn't calculate them, so one may still be lower."]}, "run_times": {"this_property": ["Drawing of randomly displaced supercells: 2 s on 4 vCPUs (AMD EPYC).", "r²SCAN single point, 88 runs (spin-polarised): from 13 s (64 atoms, 2 k-points) to 70 s (80 atoms, 2×2×2 k-mesh) on 16 vCPUs (AMD EPYC), summing to 41 min.", "r²SCAN single point, 2 runs (48 atoms, 2 k-points, spin-polarised): 56 to 57 s each on 4 vCPUs (AMD EPYC).", "PBEsol single point, 2 runs (16 atoms, spin-polarised): 33 s (48 k-points) and 53 s (180 k-points) on 4 vCPUs (AMD EPYC).", "PBEsol relaxation (16 atoms, 48 k-points, spin-polarised, 6 steps): 15 s on 16 vCPUs (AMD EPYC).", "PBEsol single point with band energies, 2 runs (16 atoms, 180 k-points, spin-polarised): 19 s (bands at 13 k-points) and 29 s (bands at 67 k-points) on 16 vCPUs (AMD EPYC).", "PBEsol DFPT permittivity and Born charges with their ground state (16 atoms, 48 k-points, spin-polarised): 2.6 min on 16 vCPUs (AMD EPYC).", "phono3py and FourPhonon, phonon Boltzmann transport with three-phonon scattering and randomly sampled four-phonon processes, after a fit of force constants to given forces (16 atoms, 550 three-phonon q-points): 4.7 min on 16 vCPUs (AMD EPYC).", "Together these used 13 vCPU-hours."]}}